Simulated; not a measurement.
{"formula": "La2Ni16In", "space_group": "R3m", "property": "plasma frequency and Fermi velocity", "method": {"name": "r²SCAN", "program": "The DFT code and BoltzTraP2 26.3.1", "known_error": "In our tests on 28 metals, its plasma frequencies missed the measured ones by 13% in the median and were mostly too high, most of all in the magnets Fe and FeSn, at 1.7 and 2.6 times the measured."}, "notes": ["BoltzTraP2 interpolated the bands from 2128 irreducible k-points. The sums over the Fermi surface are at 300 K, without spin–orbit coupling. The plasma frequency is Drude's, unscreened. All electrons are taken to have one mean free path λ, which isn't calculated. Correlations that make electrons heavier are left out.", "These are the figures of the magnetic order that is given, and can change much with that order.", "The remaining notes are on the crystal's structure and ground state.", "r²SCAN can give a metal moments that are too large, or that the real one lacks, and can choose the wrong order."], "values": {"plasma_frequency_eV": 2.64, "rms_fermi_velocity_1e5_m_per_s": 1.85, "resistivity_times_mean_free_path_1e-16_ohm_m2": 17.5, "lowest_plasma_frequency_eV": 2.38, "highest_plasma_frequency_eV": 2.76, "resistivity_times_mean_free_path_along_best_axis_1e-16_ohm_m2": 16.4, "resistivity_times_mean_free_path_along_worst_axis_1e-16_ohm_m2": 20.3, "spin_polarisation_of_current_percent": 55}, "structure": {"cell": {"a": 8.417, "c": 12.215}, "sites": [["La", "3a", 0, 0, 0], ["La", "3a", 0, 0, 0.3075], ["Ni", "3a", 0, 0, 0.5382], ["Ni", "9b", 0.164, 0.836, 0.4833], ["Ni", "9b", 0.1665, 0.8335, 0.8261], ["Ni", "9b", 0.169, 0.831, 0.141], ["Ni", "18c", -0.0002, 0.2967, 0.6482], ["In", "3a", 0, 0, 0.7389]], "relaxed_in": "r²SCAN", "starting_structure": "a calculated one from the Alexandria database"}, "ground_state": {"method": "r²SCAN", "program": "dft", "energy_above_hull_meV_per_atom": 41, "magnetic_order": "ferromagnetic"}, "notes_on_the_results": {"notes": ["The plasma frequency is 2.76 eV in the ab plane and 2.38 along c, with a root mean square of 2.64.", "The resistivity times λ is 16.4 × 10⁻¹⁶ Ω m² in the ab plane and 20.3 along c, with a harmonic mean of 17.5.", "The mean plasma frequency is 2.33 eV for the majority spin and 1.25 eV for the minority spin, which add in squares. In these sums the two spins have 0.20 and 0.82 states per eV and atom, with root-mean-square velocities of 3.68 and 0.98 × 10⁵ m/s. With one relaxation time, the current's spin polarisation is 55%, in favour of the majority spin."]}, "run_times": {"this_property": ["r²SCAN single point with band energies, 24 runs (19 atoms, 400 k-points, spin-polarised): from 37 s (bands at 50 k-points) to 4.6 min (bands at 237 k-points) on 16 vCPUs, summing to 48 min.", "BoltzTraP2, band interpolation and Boltzmann transport, 5 runs (19 atoms): from 6 s (25 bands, 50 irreducible k-points) to 38 s (27 bands, 2,128 irreducible k-points) on 4 vCPUs (AMD EPYC), summing to 67 s.", "Together these used 13 vCPU-hours."]}}